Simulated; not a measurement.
{"formula": "CrMnB3", "space_group": "Cmcm", "property": "orbital make-up of the electronic states", "method": {"name": "r²SCAN, with Löwdin's projections of the states", "program": "our DFT code", "known_error": "In our tests on 61 crystals, our DFT code and VASP agreed within 0.05 eV on a centre and 1 point on a share nine times in ten, but another choice of orbitals often changes a share by 10 to 60% of itself, and typically moves a centre by 0.1 eV, or by 0.3 for an early metal's d and 0.7 for a metal's p."}, "notes": ["Our DFT code projects the states on free atoms' orbitals, made orthogonal by Löwdin's method, and our own script averages over energy, so counts and shares are approximate.", "A shell's centre is the mean energy of the middle 80% of its filled states, over all its element's atoms, and its marks are the means around their 10% and 90% points. Its count includes its share of the bonds, so a formally empty shell has one too.", "Energies are from the Fermi level, and states are counted down to −12 eV, or −17 for Cr 3d and B 2p. A shell may have gaps between its marks, so its centre is a mean and needn't be a level. Weight in a distant band can pull a mark far out, and the centre too.", "Densities of states are of both spins, and are converged to about 5%, except beside narrow peaks and in dips. Those at the Fermi level are averaged over about 0.1 eV, so beside a steep edge they take in its tail.", "The rest of the states lies in shells that aren't named, such as most elements' outer s, or in no orbital, as between the atoms. Most metals' empty p shells aren't projected on, so their neighbours' counts and shares take in part of that weight.", "The remaining notes are on the crystal's structure and ground state.", "r²SCAN can give a metal moments that are too large, or that the real one lacks, and can choose the wrong order."], "caution": "The crystal's structure or ground state is in some doubt; see the notes after the results.", "structure": {"cell": {"a": 3.05, "b": 17.763, "c": 2.958}, "sites": [["Cr", "4c", 0, 0.0718, 0.25], ["Mn", "4c", 0, 0.7957, 0.25], ["B", "4c", 0, 0.3805, 0.25], ["B", "4c", 0, 0.4759, 0.25], ["B", "4c", 0, 0.6725, 0.25]], "relaxed_in": "r²SCAN", "starting_structure": "a calculated one from the Open Quantum Materials Database"}, "values": {"filled_shells": {"Cr 3d": {"electrons_per_atom": 5.0, "centre_eV": -2.92, "lower_mark_eV": -7.5, "upper_mark_eV": -0.5}, "Mn 3d": {"electrons_per_atom": 5.7, "centre_eV": -2.75, "lower_mark_eV": -5.6, "upper_mark_eV": -0.8}, "B 2p": {"electrons_per_atom": 2.6, "centre_eV": -5.76, "lower_mark_eV": -10.6, "upper_mark_eV": -2.5}}, "states_at_the_fermi_level_per_eV_per_atom": 0.34, "mean_states_per_eV_per_atom_in_ranges_from_the_fermi_level": {"−1.5 to 0 eV": 0.48, "−0.3 to 0 eV": 0.33, "0 to 0.3 eV": 0.33, "0 to 1.5 eV": 0.42}, "shares_at_the_fermi_level_percent": {"Cr 3d": 52, "Mn 3d": 34, "B 2p": 12, "the rest": 2}, "states_at_the_fermi_level_per_eV_per_atom_of_its_element": {"Cr 3d": 0.89, "Mn 3d": 0.58, "B 2p": 0.071}}, "ground_state": {"method": "r²SCAN", "program": "our DFT code", "energy_above_hull_meV_per_atom": 0, "magnetic_order": "antiferromagnetic", "kind_of_order_is_decided_in_this_method": false}, "notes_on_the_results": {"notes": ["Within 1.5 eV of the Fermi level the density of states, per eV and atom and averaged over about 0.1 eV, is highest (0.70) at the lower end of that range. Within 1.5 eV of the Fermi level it is lowest (0.26) at +0.45 eV.", "The remaining notes are on the crystal's structure and ground state.", "The magnetic order is undecided, since the lowest states are too close to rank with confidence."]}, "run_times": {"this_property": ["Our DFT code, r²SCAN single point with density of states (20 atoms, 432 k-points, 1,848-point k-mesh for the density of states, spin-polarised): 88 s on 16 vCPUs (AMD EPYC)."]}}